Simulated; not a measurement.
{"formula": "Ag2HgSnSe3S", "space_group": "Cm", "property": "Raman spectrum", "method": {"name": "harmonic modes at Γ, from force constants by displacements in r²SCAN+rVV10, and Born charges and Raman tensors by perturbation theory in r²SCAN, with Placzek's formula for a powder's areas at 532 nm and 300 K, off resonance", "program": "The DFT code, with our own scripts for the modes, their symmetries and their areas", "known_error": "In our tests on 40 insulators, half of 110 measured Raman lines were met within 1.4%, and nine in ten within 7%."}, "notes": ["Strongest means of largest area. Widths aren't calculated, and a narrow line may stand taller.", "Stability away from Γ wasn't calculated.", "The values leave out spin–orbit coupling.", "The remaining notes are on the crystal's structure and ground state.", "The ground state's two gaps alone don't show whether spin–orbit coupling has inverted the bands.", "r²SCAN+rVV10 puts Cu's and Ag's filled d levels too high, so such a compound's gap is typically 0.6 to 1.1 eV too narrow, and can close."], "caution": "Some of these results are doubtful; see the notes after them.", "values": {"lines_allowed_by_symmetry": 21, "strongest_line_cm-1": null, "strongest_line_percent_of_area": null, "strongest_line_efficiency_1e-9_per_cm_per_sr": null, "total_efficiency_1e-9_per_cm_per_sr": null, "lines": [{"frequency_cm-1": 12, "symmetry": "A″", "area_percent_of_strongest": null, "kinetic_energy_and_motion": "Ag 48%, Hg 33%, Se 17%"}, {"frequency_cm-1": 20, "symmetry": "A′", "area_percent_of_strongest": null, "kinetic_energy_and_motion": "Hg 44%, Ag 36%, Se 16%"}, {"frequency_cm-1": 31, "symmetry": "A″", "area_percent_of_strongest": null, "kinetic_energy_and_motion": "Ag 71%, Se 16%"}, {"frequency_cm-1": 38, "symmetry": "A′", "area_percent_of_strongest": null, "kinetic_energy_and_motion": "Hg 55%, Sn 23%, Se 16%"}, {"frequency_cm-1": 52, "symmetry": "A″", "area_percent_of_strongest": null, "kinetic_energy_and_motion": "Ag 62%, Se 18%, Sn 18%"}, {"frequency_cm-1": 54, "symmetry": "A′", "area_percent_of_strongest": null, "kinetic_energy_and_motion": "Ag 60%, Sn 22%"}, {"frequency_cm-1": 98, "symmetry": "A″", "area_percent_of_strongest": null, "kinetic_energy_and_motion": "Ag 38%, Hg 27%, Se 20%"}, {"frequency_cm-1": 98, "symmetry": "A′", "area_percent_of_strongest": null, "kinetic_energy_and_motion": "Ag 50%, Sn 20%"}, {"frequency_cm-1": 109, "symmetry": "A′", "area_percent_of_strongest": null, "kinetic_energy_and_motion": "Ag 53%, Se 22%"}, {"frequency_cm-1": 148, "symmetry": "A′", "area_percent_of_strongest": null, "kinetic_energy_and_motion": "Se 56%, Ag 32%"}, {"frequency_cm-1": 149, "symmetry": "A″", "area_percent_of_strongest": null, "kinetic_energy_and_motion": "Se 76%, Ag 18%"}, {"frequency_cm-1": 154, "symmetry": "A″", "area_percent_of_strongest": null, "kinetic_energy_and_motion": "Se 80%"}, {"frequency_cm-1": 161, "symmetry": "A′", "area_percent_of_strongest": null, "kinetic_energy_and_motion": "Se 90%"}, {"frequency_cm-1": 162, "symmetry": "A′", "area_percent_of_strongest": null, "kinetic_energy_and_motion": "Se 78%, Hg 17%"}, {"frequency_cm-1": 165, "symmetry": "A″", "area_percent_of_strongest": null, "kinetic_energy_and_motion": "Se 81%"}, {"frequency_cm-1": 198, "symmetry": "A′", "area_percent_of_strongest": null, "kinetic_energy_and_motion": "Se 84%"}, {"frequency_cm-1": 219, "symmetry": "A″", "area_percent_of_strongest": null, "kinetic_energy_and_motion": "Se 57%, Sn 41%"}, {"frequency_cm-1": 223, "symmetry": "A′", "area_percent_of_strongest": null, "kinetic_energy_and_motion": "Se 52%, Sn 42%"}, {"frequency_cm-1": 238, "symmetry": "A′", "area_percent_of_strongest": null, "kinetic_energy_and_motion": "S 87%; stretches Ag–S"}, {"frequency_cm-1": 244, "symmetry": "A″", "area_percent_of_strongest": null, "kinetic_energy_and_motion": "S 82%; stretches Ag–S"}, {"frequency_cm-1": 323, "symmetry": "A′", "area_percent_of_strongest": null, "kinetic_energy_and_motion": "S 81%, Sn 18%; stretches Sn–S"}], "optical_modes_by_where_symmetry_allows_them": {"Raman and infrared": "12A′ + 9A″"}, "mean_electronic_permittivity": null}, "structure": {"cell": {"a": 8.322, "b": 8.426, "c": 7.347, "beta": 124.2}, "sites": [["Ag", "4b", 0, 0.2289, 0], ["Hg", "2a", 0.5324, 0, 0.4838], ["Sn", "2a", 1.0208, 0, 0.4839], ["Se", "2a", 0.6487, 0, 0.2159], ["Se", "4b", 0.1242, 0.2418, 0.7356], ["S", "2a", 0.146, 0, 0.2554]], "relaxed_in": "r²SCAN+rVV10", "starting_structure": "a calculated one from the Open Quantum Materials Database"}, "ground_state": {"method": "r²SCAN+rVV10", "program": "dft", "energy_above_hull_meV_per_atom": 24, "magnetic_order": "none"}, "notes_on_the_results": {"notes": ["In r²SCAN+rVV10 the crystal has almost no gap, so any laser would be in resonance.", "In r²SCAN+rVV10 the least direct gap is only 0.12 eV, which is too small for us to rely on the response to a field.", "In r²SCAN+rVV10 the least direct gap is only 0.12 eV, which is too small for us to rely on a response of third order. So the lines' areas, the permittivity and any longitudinal frequency are unsettled, and nothing that rests on them counts as a value.", "Its lines under 50 cm⁻¹ aren't counted among the strongest, in the shares or in the efficiencies. They lie close to the laser's own line, and their areas go nearly as the inverse square of an unsure frequency. As calculated, and in percent of the strongest line above 50 cm⁻¹, those areas are 127 at 12, 518 at 20, 21 at 31 and 26 at 38 cm⁻¹.", "By the unsettled areas, the line of largest area above 50 cm⁻¹, at 198 cm⁻¹ and of symmetry A′, has an efficiency of 185120 × 10⁻⁹ per cm and steradian, and 30% of the area of all the transverse lines above 50 cm⁻¹. Together, they have 609359 in the same unit.", "With a least direct gap of only 0.12 eV in r²SCAN+rVV10, the Raman strengths are rough, and in our test a gap of 1.2 eV gave ZnO the wrong strongest line. They grow fast as a gap narrows, so any error in the gap shows in them, and a laser of 2.33 eV that is near the real gap, or above it, gives other strengths, by resonance.", "The lowest frequency is too near zero to tell whether the crystal would distort, since for such a vibration a real one under 20 cm⁻¹ can't be told from an imaginary one.", "Polar modes are given at their transverse frequencies, with only the Raman area that is scattered within about 15 cm⁻¹ of those. Their longitudinal and oblique waves scatter at other frequencies, up to 336 cm⁻¹, and are left out of the lines, the total and the shares."]}, "run_times": {"this_property": ["r²SCAN+rVV10 finite-difference Γ-point phonons with their ground state, 2 runs (8 atoms): 2.7 min (180 k-points) and 12 min (800 k-points) on 16 vCPUs (AMD EPYC).", "r²SCAN DFPT permittivity and Born charges with their ground state (8 atoms, 180 k-points, 858-point k-mesh for the density and further k-points of its own for the field's response): 99 s on 16 vCPUs (AMD EPYC).", "r²SCAN DFPT Raman tensors and χ⁽²⁾ with their ground state (8 atoms, 48 k-points, 448-point k-mesh for the density and further k-points of its own for the field's response): 33 min on 16 vCPUs (AMD EPYC).", "Together these used 13 vCPU-hours."]}}